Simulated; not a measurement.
{"series": "Capture at the (+1/0) level of interstitial F, in several hosts", "what_changes": "the host", "about": "These values are gathered from the members' own records, and the series may have further members that aren't given here. A pair of members is compared in the methods that have both. The methods disagree on it if two put it in opposite orders, each by more than any stated margin, and it's otherwise too close to tell if one is within that margin. Signs are counted likewise. A percentage is null where the mean size is within the margin. Agreement between methods doesn't show that they're right.", "quantities": [{"quantity": "the level above the valence band, in eV", "methods_and_checks": ["DFT, in supercells of 120 to 224 sites, with the screened hybrid HSE06, r²SCAN with 1/ε∞ of exact exchange (DD-r²SCAN), the middle-range hybrid HISS and plain r²SCAN. Each has its own band edges and its own curves, along the line between the two charges' minima. A small v is a vacancy. HSE06's levels passed their lab check, missing 55 measured ones, mostly in Si, Ge and GaN, by 0.13 eV on average (10% of the gap), while HISS's and r²SCAN's failed it. HSE06's differences within a host missed by 0.14 eV, nearly their own mean size, its only three in oxides were about 0.4 eV too shallow, and no gate oxide or silicon nitride was checked."], "members": [{"member": "F_i in SiGe, ordered as zinc blende (the real alloy is random)", "note": "0 is never the stable charge. Its own record has further notes."}, {"member": "F_i in bixbyite In₂O₃", "note": "Its own record has further notes. The search for starts, in HSE06 or r²SCAN, met a state well under its own lowest F_i(+1), at this charge or another, in which the host had rearranged further or another defect had formed. That state wasn't taken as a start."}, {"member": "F_i in crystalline InGaZnO₄, with Ga and Zn ordered in rows", "note": "Its own record has further notes. It's outside the gap in r²SCAN. The search for starts, in HSE06 or r²SCAN, met a state well under its own lowest F_i(+1), at this charge or another, in which the host had rearranged further or another defect had formed. That state wasn't taken as a start.", "HSE06": 0.47}, {"member": "F_i in wurtzite GaN", "note": "0 is never the stable charge. Its own record has further notes.", "DD-r²SCAN": 0.77, "r²SCAN": 0.04}, {"member": "F_i in fluorite CaF₂", "note": "Its own record has further notes. It's outside the gap in r²SCAN.", "HSE06": 0.77, "DD-r²SCAN": 2.59, "HISS": 1.22, "r²SCAN": -0.15}]}, {"quantity": "the mean of the two charges' relaxation energies, in eV", "methods_and_checks": ["DFT, in supercells of 120 to 224 sites, with the screened hybrid HSE06, r²SCAN with 1/ε∞ of exact exchange (DD-r²SCAN), the middle-range hybrid HISS and plain r²SCAN. Each has its own band edges and its own curves, along the line between the two charges' minima. A small v is a vacancy. These missed their lab check: 20 in HSE06, mostly in GaN, were too large by 0.17 eV on average (53% of their mean), as an offset and not a factor, though changes within a host were good to 28%."], "members": [{"member": "F_i in SiGe, ordered as zinc blende (the real alloy is random)", "note": "0 is never the stable charge. Its own record has further notes. HSE06's, HISS's and r²SCAN's rest on an extended curve.", "HISS": 0.3, "r²SCAN": 0.22}, {"member": "F_i in bixbyite In₂O₃", "note": "Its own record has further notes. HSE06's, DD-r²SCAN's and HISS's rest on an extended curve.", "HSE06": 0.81, "DD-r²SCAN": 0.99, "HISS": 1.2}, {"member": "F_i in crystalline InGaZnO₄, with Ga and Zn ordered in rows", "note": "Its own record has further notes. HSE06's rests on an extended curve.", "HSE06": 1.25}, {"member": "F_i in wurtzite GaN", "note": "0 is never the stable charge. Its own record has further notes. HSE06's, DD-r²SCAN's and r²SCAN's rest on an extended curve. In r²SCAN the relaxation energy of F_i(+1) is from a calculated point that the curves leave out, where the carrier has partly spread.", "HSE06": 2.66, "DD-r²SCAN": 2.66}, {"member": "F_i in fluorite CaF₂", "note": "Its own record has further notes."}]}, {"quantity": "the classical barrier to capturing an electron, in eV, where the level is in the gap and the curves give one under 2.5", "methods_and_checks": ["DFT, in supercells of 120 to 224 sites, with the screened hybrid HSE06, r²SCAN with 1/ε∞ of exact exchange (DD-r²SCAN), the middle-range hybrid HISS and plain r²SCAN. Each has its own band edges and its own curves, along the line between the two charges' minima. A small v is a vacancy. These missed their lab check: half of 16 in HSE06 were 0.12 to 2.3 eV where the measured activation energy is under 0.09, so a high one doesn't show that the real capture is slow."], "members": [{"member": "F_i in SiGe, ordered as zinc blende (the real alloy is random)", "note": "0 is never the stable charge. Its own record has further notes. HSE06's, DD-r²SCAN's, HISS's and r²SCAN's rest on an extended curve.", "HSE06": 0.0, "DD-r²SCAN": 0.06, "HISS": 0.0, "r²SCAN": 0.0}, {"member": "F_i in bixbyite In₂O₃", "note": "Its own record has further notes. HSE06's and DD-r²SCAN's rest on an extended curve."}, {"member": "F_i in crystalline InGaZnO₄, with Ga and Zn ordered in rows", "note": "Its own record has further notes. HSE06's rests on an extended curve."}, {"member": "F_i in wurtzite GaN", "note": "0 is never the stable charge. Its own record has further notes. DD-r²SCAN's rests on an extended curve.", "HSE06": 0.09, "DD-r²SCAN": 0.04, "r²SCAN": 0.04}, {"member": "F_i in fluorite CaF₂", "note": "Its own record has further notes."}]}, {"quantity": "the classical barrier to capturing a hole, in eV, where the level is in the gap and the curves give one under 2.5", "methods_and_checks": ["DFT, in supercells of 120 to 224 sites, with the screened hybrid HSE06, r²SCAN with 1/ε∞ of exact exchange (DD-r²SCAN), the middle-range hybrid HISS and plain r²SCAN. Each has its own band edges and its own curves, along the line between the two charges' minima. A small v is a vacancy. These missed their lab check: half of 16 in HSE06 were 0.12 to 2.3 eV where the measured activation energy is under 0.09, so a high one doesn't show that the real capture is slow."], "members": [{"member": "F_i in SiGe, ordered as zinc blende (the real alloy is random)", "note": "0 is never the stable charge. Its own record has further notes.", "r²SCAN": 0.09}, {"member": "F_i in bixbyite In₂O₃", "note": "Its own record has further notes. HSE06's, DD-r²SCAN's and HISS's rest on an extended curve.", "HSE06": 0.08, "DD-r²SCAN": 0.0, "HISS": 0.05}, {"member": "F_i in crystalline InGaZnO₄, with Ga and Zn ordered in rows", "note": "Its own record has further notes."}, {"member": "F_i in wurtzite GaN", "note": "0 is never the stable charge. Its own record has further notes."}, {"member": "F_i in fluorite CaF₂", "note": "Its own record has further notes."}]}]}